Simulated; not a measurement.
{"formula": "Rb3K(O2)3", "space_group": "C2/c", "property": "electric field gradients and quadrupole couplings", "method": {"name": "r²SCAN", "program": "dft", "known_error": "In our tests on 74 crystals, none a known magnet or with a U, 83 quadrupole couplings lay typically 10% from the measured ones, but small ones can be far off, and in four salts with nearly degenerate d orbitals Fe's Mössbauer splittings were mostly 1.6 to 3 times too large."}, "notes": ["The gradients are for atoms at rest. Vzz is the tensor's principal value of largest size. A coupling is the size of eQVzz/h, for the isotope's tabulated quadrupole moment Q (Stone, IAEA, INDC(NDS)-0833, 2021). A site's number counts its element's sites in the structure's order.", "The gradients are those of the magnetic state, whose order, uneven filling of the orbitals or slight distortion can give a site a gradient or an asymmetry that the structure's symmetry forbids. Where it makes a site's atoms differ, the largest is given. An NQR line leaves out the hyperfine field of that order, which would split it.", "The remaining notes are on the crystal's structure and ground state.", "r²SCAN can give a metal moments that are too large, or that the real one lacks, and can choose the wrong order."], "caution": "Some of these results are doubtful; see the notes after them.", "structure": {"cell": {"a": 8.895, "b": 13.592, "c": 7.2, "beta": 116.98}, "sites": [["Rb", "4e", 0, 0.211, 0.25], ["Rb", "8f", 0.2217, 0.4758, 0.319], ["K", "4c", 0.25, 0.25, 0], ["O", "8f", 0.0159, 0.3735, 0.5027], ["O", "8f", 0.0497, 0.0893, 0.8551], ["O", "8f", 0.1746, 0.333, 0.6185]], "relaxed_in": "r²SCAN", "starting_structure": "a calculated one from the Alexandria database"}, "values": {"sites": {"Rb1": {"Vzz_1e21_V_per_m2": -6.07, "asymmetry": 0.56, "isotope": "87Rb", "quadrupole_coupling_size_MHz": 19.6, "highest_NQR_line_MHz": 10.3}, "Rb2": {"Vzz_1e21_V_per_m2": -3.96, "asymmetry": 0.61, "isotope": "87Rb", "quadrupole_coupling_size_MHz": 12.8, "highest_NQR_line_MHz": 6.77}, "K": {"Vzz_1e21_V_per_m2": 1.63, "asymmetry": 0.48, "Vzz_axis": "at 73° to its shortest bond (to O)", "isotope": "39K", "quadrupole_coupling_size_MHz": 2.38, "highest_NQR_line_MHz": 1.24}, "O1": {"Vzz_1e21_V_per_m2": 25.6, "asymmetry": 0.6, "isotope": "17O", "quadrupole_coupling_size_MHz": 15.9, "highest_NQR_line_MHz": 4.48}, "O2": {"Vzz_1e21_V_per_m2": 24.5, "asymmetry": 0.82, "isotope": "17O", "quadrupole_coupling_size_MHz": 15.2, "highest_NQR_line_MHz": 4.13}, "O3": {"Vzz_1e21_V_per_m2": 25.3, "asymmetry": 0.58, "isotope": "17O", "quadrupole_coupling_size_MHz": 15.7, "highest_NQR_line_MHz": 4.44}}}, "ground_state": {"method": "r²SCAN", "program": "dft", "energy_above_hull_meV_per_atom": 33, "magnetic_order": "ferromagnetic", "kind_of_order_is_decided_in_this_method": false}, "notes_on_the_results": {"notes": ["At Rb1, Rb2, O1, O2 and O3, a coarser mesh of k-points may change the gradient by up to a quarter, or by 0.04 × 10²¹ V/m² where it is small.", "Where the asymmetry is near 1, Vzz's sign and axis say little.", "The remaining notes are on the crystal's structure and ground state.", "The crystal's relaxation began in space group R-3c with 20 atoms in the primitive cell, and didn't keep that symmetry.", "Started from a learned potential's guess instead, DFT relaxes the crystal into another form, with space group Cc and 18.83 Å³ per atom, which is 29 meV per atom lower, and which the energy above the hull doesn't count.", "The magnetic order is undecided, since the lowest states are too close to rank with confidence.", "The crystal's O₂ or O₃ groups have unpaired electrons, which r²SCAN spreads into a band. The superoxides of K, Rb and Cs are really insulators (Kováčik et al., 2012, arXiv:1206.1423), and this crystal may well be one too."]}, "run_times": {"this_property": ["r²SCAN single point with electric field gradients, 2 runs (40 atoms, spin-polarised): 4.2 min (144 k-points) and 4.3 min (90 k-points) on 16 vCPUs (Intel Xeon)."]}}